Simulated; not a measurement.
{"formula": "LaPt3", "space_group": "R-3m", "property": "electric field gradients and quadrupole couplings", "method": {"name": "r²SCAN", "program": "dft", "known_error": "These runs use's own PAW data, which differ from the ground state's."}, "notes": ["The gradients are for atoms at rest. Vzz is the tensor's principal value of largest size. A coupling is the size of eQVzz/h, for the isotope's tabulated quadrupole moment Q (Stone, IAEA, INDC(NDS)-0833, 2021). A site's number counts its element's sites in the structure's order.", "Spin–orbit coupling is left out, which can move the gradients at and beside Pt. In our tests it moved some heavy elements' by next to nothing, and Bi's in Bi₂Se₃ by over half."], "caution": "Some of these results are doubtful; see the notes after them.", "values": {"sites": {"La1": {"Vzz_1e21_V_per_m2": 18.8, "asymmetry": 0.0, "isotope": "139La", "quadrupole_coupling_size_MHz": 93.6, "highest_NQR_line_MHz": 20.1}, "La2": {"Vzz_1e21_V_per_m2": 0.99, "asymmetry": 0.0, "isotope": "139La", "quadrupole_coupling_size_MHz": 4.91, "highest_NQR_line_MHz": 1.05}, "Pt1": {"Vzz_1e21_V_per_m2": -26.3, "asymmetry": 0.0, "Vzz_axis": "along c"}, "Pt2": {"Vzz_1e21_V_per_m2": -15.7, "asymmetry": 0.0, "Vzz_axis": "along c"}, "Pt3": {"Vzz_1e21_V_per_m2": -24.1, "asymmetry": 0.75, "Vzz_axis": "at 30° to its shortest bond (to Pt)"}}}, "structure": {"cell": {"a": 5.462, "c": 26.929}, "sites": [["La", "3a", 0, 0, 0], ["La", "6c", 0, 0, 0.1394], ["Pt", "3b", 0, 0, 0.5], ["Pt", "6c", 0, 0, 0.3325], ["Pt", "18h", 0.1654, 0.8346, 0.2494]], "relaxed_in": "r²SCAN", "starting_structure": "a calculated one from the Alexandria database"}, "ground_state": {"method": "r²SCAN", "program": "dft", "energy_above_hull_meV_per_atom": 8, "magnetic_order": "none"}, "notes_on_the_results": {"notes": ["By Löwdin's projections in the DFT code, Pt1's d orbitals hold 8.95 electrons, and dxy + dx²−y² − (dxz + dyz)/2 − dz² is +0.13, with z along the axis of Vzz; Pt2's d orbitals hold 9.03 electrons, and dxy + dx²−y² − (dxz + dyz)/2 − dz² is +0.16, with z along the axis of Vzz; Pt3's d orbitals hold 8.96 electrons, and dxy + dx²−y² − (dxz + dyz)/2 − dz² is +0.09, with z along the axis of Vzz. These counts move charge from anions to cations, so they compare only between sites with like neighbours, and to about 0.03 electron. A positive imbalance makes Vzz more positive, but uneven p orbitals, which aren't counted, often outweigh it.", "The gradient at Pt1, Pt2 and Pt3 is what is left of large parts that cancel.", "At La1 and La2, a coarser mesh of k-points may change the gradient by up to a quarter, or by 0.04 × 10²¹ V/m² where it is small.", "We haven't compared a gradient at Pt1, Pt2 and Pt3 with measurement, so the known error doesn't cover it."]}, "run_times": {"this_property": ["r²SCAN single point with electric field gradients (12 atoms, 864 k-points): 2.0 min on 4 vCPUs (Intel Xeon).", "r²SCAN single point with electric field gradients on a coarser k-mesh as a check (12 atoms, 500 k-points): 42 s on 4 vCPUs (Intel Xeon).", "r²SCAN single point (12 atoms, 500 k-points): 38 s on 4 vCPUs (AMD EPYC).", "Together these used 13 vCPU-minutes."]}}